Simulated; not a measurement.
{"formula": "Lu6Ge4O17", "space_group": "P2/c", "property": "point defect", "of": {"defect": "interstitial H"}, "method": {"name": "DD-RSH-CAM supercell at one k-point, with the atoms held where r²SCAN left them after a search in PBEsol, and corrected for its size", "program": "VASP 6.6.1, with our DFT code for the band gap and the permittivities, and pydefect 0.10.1 for the correction", "known_error": "Hydrogen's levels were 0.13 eV from measured ones on average in eight semiconductors, though in wide gaps it came out deep where a shallow state is also seen."}, "notes": ["Charges from +1 to −1 were calculated, in a supercell of 108 atoms whose images lie 12.0 Å apart. There, at one mean-value k-point, away from Γ, VASP relaxed twelve defect structures with PBEsol, and then, with r²SCAN, the best at each charge that the defect held. A relaxation stops, often at its first step in the second functional, once it is predicted to gain under 4 meV more in the first or 8 meV in the second, and that gain is counted. One that runs out of steps may have up to 50 meV left. The size correction (after Kumagai and Oba) uses a static permittivity of 9.1 to 12.0 by axis.", "Only its likeliest places were calculated, so a lower one may have been missed. Only the nearest neighbours are listed, so longer bonds may be left out.", "In our tests on nine oxides of Zn, Cd or main-group metals, DD-RSH-CAM's gap was always wider than the measured one, by 0.7 eV on average. So this gap may be too wide, and levels may lie nearer one edge or both than is given.", "The remaining notes are on the crystal's structure and ground state.", "The gap in r²SCAN is typically 20 to 30% too narrow, by our tests."], "values": {"host_band_gap_eV": 7.17, "stable_charges": [1, -1], "transition_levels": [{"charges": "+1/-1", "above_valence_band_eV": 5.22, "below_conduction_band_eV": 1.95}]}, "structure": {"cell": {"a": 10.89, "b": 6.868, "c": 10.528, "beta": 111.58}, "sites": [["Lu", "4g", 0.073, 0.1617, 0.4266], ["Lu", "4g", 0.3304, 0.4053, 0.6946], ["Lu", "4g", 0.4515, 0.2533, 0.0256], ["Ge", "4g", 0.117, 0.3613, 0.8967], ["Ge", "4g", 0.2764, 0.0761, 0.229], ["O", "2e", 0, 0.5296, 0.25], ["O", "4g", 0.0549, 0.1558, 0.9488], ["O", "4g", 0.1286, 0.1426, 0.2482], ["O", "4g", 0.1461, 0.4477, 0.5128], ["O", "4g", 0.2573, 0.1122, 0.6119], ["O", "4g", 0.2597, 0.3239, 0.8623], ["O", "4g", 0.344, 0.2764, 0.1722], ["O", "4g", 0.4005, 0.0222, 0.3872], ["O", "4g", 0.4855, 0.4229, 0.6126]], "relaxed_in": "r²SCAN", "starting_structure": "a measured one from the Crystallography Open Database"}, "ground_state": {"method": "r²SCAN", "program": "our DFT code", "energy_above_hull_meV_per_atom": 14, "magnetic_order": "none"}, "notes_on_the_results": {"notes": ["VASP then ran DD-RSH-CAM on three of the defect's structures and on the perfect cell, with the atoms held. Those are the states that were stable in r²SCAN or might become so, and the hybrid hasn't tested any other charge. The valence-band top is the perfect cell's highest level, moved by r²SCAN's step from its k-point to the true top, and the gap of 7.2 eV is DD-RSH-CAM's by our DFT code. DD-RSH-CAM's share of exact exchange falls from 100% at short range to 29% at long range, which is the inverse of the crystal's electronic permittivity, and is half way between at 0.3 Å.", "As the Fermi level rises through the gap, the defect's charge goes from +1 to −1. (+1/−1) lies 5.22 eV above the valence-band top and 1.95 eV below the conduction-band bottom. It takes more than one electron at once (negative U), and there the charge 0 lies 1.42 eV higher.", "Counting from the valence-band top, the study from r²SCAN's energies, in HSE06's gap of 5.4 eV, has (+1/−1) at 3.69 eV. That puts (+1/−1) 1.69 eV below HSE06's conduction-band bottom.", "At a charge of +1, it has 1 O at 0.99 Å. At a charge of −1, it has 1 Ge at 1.94 Å, 2 Lu at 2.19 to 2.34 Å and 1 O at 2.36 Å."]}, "run_times": {"this_property": ["Our DFT code, r²SCAN DFPT permittivity and Born charges with their ground state (54 atoms, 18 k-points, further k-points of its own for the field's response): 2.7 min on 16 vCPUs (AMD EPYC).", "Our DFT code, RPA@r²SCAN dielectric matrix at one q-point with its ground state (54 atoms, 2 k-points, 3,054 empty bands, 100 eV screening cutoff): 4.3 min on 16 vCPUs (AMD EPYC).", "Our DFT code, DD-RSH-CAM single point (54 atoms, 12 k-points): 9.2 min on 32 vCPUs (AMD EPYC).", "Our DFT code, DD-RSH-CAM's screened stand-in single point with band energies (54 atoms, 12 k-points, bands at 2 k-points): 8.8 min on 32 vCPUs (AMD EPYC).", "Our DFT code, r²SCAN single point (54 atoms, 18 k-points): 12 s on 16 vCPUs (AMD EPYC).", "Our DFT code, HSE06 single point with band energies (54 atoms, 12 k-points, bands at 2 k-points): 5.2 min on 32 vCPUs (AMD EPYC).", "Our DFT code, r²SCAN single point with band energies (54 atoms, 45 k-points, bands at 4 k-points): 24 s on 16 vCPUs (AMD EPYC).", "Our DFT code, r²SCAN DFPT Γ-point phonons, permittivity and Born charges with their ground state (54 atoms, 18 k-points, further k-points of its own for the field's response): 8.8 min on 16 vCPUs (AMD EPYC).", "pydefect, finite-size charge corrections, 14 runs: 2 to 3 s each on 4 vCPUs, summing to 36 s.", "Its runs, timed or not, include those on the perfect crystal, and the semilocal search for the defect's structures."]}}